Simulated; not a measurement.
{"formula": "Y2CuAgGa2", "space_group": "P3m1", "property": "Bader charges", "method": {"name": "r²SCAN, with Bader's analysis of the density", "program": "our DFT code", "known_error": "In our tests on over 100 crystals, our DFT code's and VASP's mean charges of an element differed by 0.01 e in the median, and by about 0.3 e at most, in perchlorates, where our DFT code's match a calculation with all the electrons."}, "notes": ["Sites are numbered by element in the order of the structure's list, and are given only where an element's atoms differ by 0.05 e or more.", "A Bader charge is not an oxidation state: in a salt it's usually smaller, and in an alloy it also counts how the atoms share the space.", "Our own script averages the atoms' charges, and gives any maximum of the density on a bond between two like atoms of a non-metal or metalloid to those atoms.", "Electrons between the atoms, as in an electride, count as an atom's unless the density has a maximum there."], "structure": {"cell": {"a": 4.445, "c": 7.063}, "sites": [["Y", "1a", 0, 0, 0], ["Y", "1a", 0, 0, 0.4864], ["Cu", "1b", "1/3", "2/3", 0.2374], ["Ag", "1b", "1/3", "2/3", 0.7527], ["Ga", "1c", "2/3", "1/3", 0.2614], ["Ga", "1c", "2/3", "1/3", 0.7186]], "relaxed_in": "r²SCAN", "starting_structure": "a calculated one from the Open Quantum Materials Database"}, "values": {"mean_charges_e": {"Y": 1.68, "Cu": -0.8, "Ag": -1.03, "Ga": -0.77}, "charges_of_unlike_sites_e": {"Ga1": -0.9, "Ga2": -0.63}, "mean_basin_volumes_Å3": {"Y": 16.0, "Cu": 20.1, "Ag": 24.3, "Ga": 22.3}}, "ground_state": {"method": "r²SCAN", "program": "our DFT code", "energy_above_hull_meV_per_atom": 29, "magnetic_order": "none"}, "run_times": {"this_property": ["Our DFT code, r²SCAN single point with Bader charges (6 atoms, 847 k-points): 25 s on 4 vCPUs (AMD EPYC)."]}}